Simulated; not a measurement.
{"formula": "Cs2NaMoF6", "space_group": "Fm-3m", "property": "magnetic ordering temperature, exchange couplings and magnons", "method": {"name": "r²SCAN+U (U = 2.7 eV on Mo) fit to collinear orders' energies, with a classical Monte Carlo", "program": "The DFT code and UppASD 6.0.2", "known_error": "On oxides and fluorides with a U it was mostly too low, and came within a quarter of the measured ordering temperature for 7 of 9 in our first test but only 1 of 11 in a second, where it gave 0.1 to 2 times the measured one, and it was far too high for a ferromagnetic iodide."}, "notes": ["These values belong to the calculated collinear order, which may well not be the real one, and another order would have others.", "The couplings are from the energies of collinear orders, with the relaxed crystal held. 10 runs were made, in cells of up to 40 atoms. The k-meshes have 16 to 36 points.", "The model leaves out anisotropy, which can hold a collinear order against a small gain.", "The Curie–Weiss temperature is much rougher than an ordering temperature, and can have the wrong sign where couplings compete.", "A coupling's neighbours are the number of such pairs that an atom of its first site has, on average.", "With the same couplings, quantum spins S would have mean-field and Curie–Weiss temperatures (S + 1)/S times as large as these classical ones.", "With a U the couplings and magnons may still be too strong. Classical spins order too low, which can hide that in the temperature.", "The remaining notes are on the crystal's structure and ground state.", "The gap in r²SCAN+U may be too narrow, but a U on Mo or W can also open a gap in a crystal that is really a metal.", "r²SCAN+U can choose the wrong magnetic order, or give one to a crystal that really has none."], "caution": "Some of these results are doubtful; see the notes after them.", "values": {"curie_temperature_K": null, "mean_field_temperature_K": null, "curie_weiss_temperature_K": -1.3, "model_keeps_the_order": false, "magnon_bandwidth_meV": null, "mean_spins_with_what_they_induce_μB": {"Mo": 3.0}, "chief_couplings": [{"pair": "Mo–Mo", "distance_Å": 6.26, "neighbours": 12, "J_meV": -0.03}, {"pair": "Mo–Mo", "distance_Å": 8.85, "neighbours": 6, "J_meV": 0.0}]}, "structure": {"cell": {"a": 8.847}, "sites": [["Cs", "8c", 0.25, 0.25, 0.25], ["Na", "4a", 0, 0, 0], ["Mo", "4b", 0.5, 0.5, 0.5], ["F", "24e", 0.2652, 0, 0]], "relaxed_in": "r²SCAN+U (U = 2.7 eV on Mo)", "starting_structure": "a calculated one from the Materials Project"}, "ground_state": {"method": "r²SCAN+U", "program": "dft", "energy_above_hull_meV_per_atom": 0, "magnetic_order": "ferromagnetic", "kind_of_order_is_decided_in_this_method": false}, "notes_on_the_results": {"notes": ["They are fitted to E = −Σ J e·e over pairs of unit vectors, so a positive J favours parallel spins. There are 2 couplings, out to 8.8 Å, which take in those of longer bonds. The fit misses the energies by 0.00 meV per spin, where those energies span 0.23 meV per spin. One of the orders lies 0.23 meV per spin below the calculated order.", "All of one atom's couplings add up to: Mo −0.35 meV.", "Cooled in UppASD, the model ends in another collinear order, 0.23 meV per spin below this order. In that state the Mo–Mo pairs at 6.26 Å that are parallel in this order have a mean cosine of −0.33, and the Mo–Mo pairs at 8.85 Å that are parallel in this order have a mean cosine of +0.33.", "In a classical Monte Carlo (UppASD) the cooled state orders at 0.14 K, against 0.45 K in mean field. Since that state isn't the collinear order that was calculated, neither of its temperatures is given as a value. In one direction its order has next to no stiffness, since its layers or chains are hardly coupled or since couplings cancel, and a lone layer or chain of such spins never quite orders. So the Monte Carlo's figure is only an estimate: the temperature at which the order spreads across the finite sample that was simulated, or across one of its layers. Whether and where the real crystal orders would depend on its anisotropy and on quantum fluctuations, which are left out.", "The remaining notes are on the crystal's structure and ground state.", "The magnetic order is undecided, since the lowest states are too close to rank with confidence."]}, "run_times": {"this_property": ["r²SCAN+U single point, 6 runs (spin-polarised): from 27 s (20 atoms, 36 k-points) to 63 s (40 atoms, 16 k-points) on 4 vCPUs (Intel Xeon), summing to 3.9 min.", "r²SCAN+U single point, 4 runs (40 atoms, spin-polarised): from 12 s (18 k-points) to 25 s (16 k-points) on 16 vCPUs (Intel Xeon), summing to 70 s.", "UppASD, classical Heisenberg Monte Carlo temperature scan with the model's ground state (1 spin and 9 couplings per cell, supercells of some thousands of spins): 32 s on 16 vCPUs (AMD EPYC).", "Together these used 43 vCPU-minutes."]}}